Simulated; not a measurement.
{"formula": "W2RhIr", "space_group": "Pmm2", "property": "plasma frequency and Fermi velocity", "method": {"name": "r²SCAN", "program": "The DFT code and BoltzTraP2 26.3.1", "known_error": "In our tests on 28 metals, its plasma frequencies missed the measured ones by 13% in the median and were mostly too high, most of all in the magnets Fe and FeSn, at 1.7 and 2.6 times the measured."}, "notes": ["BoltzTraP2 interpolated the bands from 549 irreducible k-points. The sums over the Fermi surface are at 300 K, without spin–orbit coupling. The plasma frequency is Drude's, unscreened. All electrons are taken to have one mean free path λ, which isn't calculated. Correlations that make electrons heavier are left out."], "structure": {"cell": {"a": 2.756, "b": 4.445, "c": 4.817}, "sites": [["W", "1a", 0, 0, 0], ["W", "1b", 0, 0.5, 0.3459], ["Rh", "1c", 0.5, 0, 0.495], ["Ir", "1d", 0.5, 0.5, 0.8469]], "relaxed_in": "r²SCAN", "starting_structure": "a calculated one from the Open Quantum Materials Database"}, "values": {"plasma_frequency_eV": 6.49, "rms_fermi_velocity_1e5_m_per_s": 6.09, "resistivity_times_mean_free_path_1e-16_ohm_m2": 7.51, "lowest_plasma_frequency_eV": 6.12, "highest_plasma_frequency_eV": 7.09, "resistivity_times_mean_free_path_along_best_axis_1e-16_ohm_m2": 6.28, "resistivity_times_mean_free_path_along_worst_axis_1e-16_ohm_m2": 8.61}, "ground_state": {"method": "r²SCAN", "program": "dft", "energy_above_hull_meV_per_atom": 24, "magnetic_order": "none"}, "notes_on_the_results": {"notes": ["The plasma frequency is 7.09 eV along a, 6.22 along c and 6.12 along b, with a root mean square of 6.49. On their own k-mesh, these sums have 0.64 states per eV and atom at the Fermi level.", "The resistivity times λ is 6.28 × 10⁻¹⁶ Ω m² along a, 8.05 along b and 8.61 along c, with a harmonic mean of 7.51."]}, "run_times": {"this_property": ["r²SCAN single point with band energies, 3 runs (4 atoms, 672 k-points): from 18 s (bands at 208 k-points) to 20 s (bands at 320 k-points) on 4 vCPUs (AMD EPYC), summing to 58 s.", "BoltzTraP2, band interpolation and Boltzmann transport, 2 runs (4 atoms, 7 bands): 14 s (208 irreducible k-points) and 17 s (549 irreducible k-points) on 4 vCPUs (AMD EPYC).", "Together these used 5.9 vCPU-minutes."]}}